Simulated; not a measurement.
{"formula": "SrLa2S2F4", "space_group": "I4/mmm", "property": "spin–orbit splittings at the band edges", "method": {"name": "r²SCAN with spin–orbit coupling", "program": "dft", "known_error": "In our tests on 11 semiconductors with no atom heavier than tellurium, r²SCAN's split-off energies were typically 5% under the measured ones (in Carrier and Wei, arXiv:cond-mat/0403409), while its gaps are usually too narrow, and its spin splittings have had only one test against measurement (Sakano et al., arXiv:1205.3005)."}, "notes": ["The bands, and so the gap, were made self-consistent with spin–orbit coupling, with no atom moved.", "The crystal has an inversion, which with time reversal keeps every level twofold, so no band's spins are split.", "Coordinates of k are in the reciprocal axes of the conventional cell.", "The remaining notes are on the crystal's structure and ground state.", "The gap in r²SCAN is typically 20 to 30% too narrow, by our tests."], "values": {"r²SCAN_gap_without_the_coupling_eV": 2.23, "r²SCAN_gap_with_the_coupling_eV": 2.18, "valence_top_at": "Γ", "conduction_bottom_at": "zone-boundary point k = (0, 0, 1)", "valence_split_off_energy_eV": 0.14, "valence_spin_splitting_meV": 0, "valence_spin_splitting_coefficient_α_eV_Å": 0, "conduction_spin_splitting_meV": 0, "conduction_spin_splitting_coefficient_α_eV_Å": 0}, "structure": {"cell": {"a": 4.062, "c": 19.747}, "sites": [["Sr", "2a", 0, 0, 0], ["La", "4e", 0, 0, 0.345], ["S", "4e", 0, 0, 0.1966], ["F", "8g", 0, 0.5, 0.0726]], "relaxed_in": "r²SCAN", "starting_structure": "a calculated one, made by putting other elements into a structure from the Materials Project or the Crystallography Open Database and relaxing it with the learned potential PET-OMat"}, "ground_state": {"method": "r²SCAN", "program": "dft", "energy_above_hull_meV_per_atom": 1, "magnetic_order": "none"}, "notes_on_the_results": {"notes": ["Without the coupling, the valence edge at Γ has three levels within 146 meV. With it, the second pair of levels there lies 75 meV lower than the first, and the third 231 meV lower. That fits one threefold level which the crystal field has split, with a split-off energy of 142 meV, though the levels' orbitals weren't examined.", "Without the coupling, the conduction edge isn't a threefold level that lies clear of the other bands, so it gets no split-off energy."]}, "run_times": {"this_property": ["r²SCAN+SOC single point with band energies (9 atoms, 64 k-points, with a search for the band edges over many further k-points): 16 s on 16 vCPUs (AMD EPYC)."]}}